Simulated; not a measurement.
{"formula": "Ti6SnN", "space_group": "R-3m", "property": "Mössbauer parameters", "of": {"nucleus": "119Sn"}, "method": {"name": "r²SCAN", "program": "dft", "known_error": "In our tests its isomer shifts missed 27 measured ones by 0.12 mm/s on average, and its splittings were typically a quarter off, and too large for tin(II)."}, "notes": ["The parameters are for atoms at rest. Velocities are for the γ ray of 23.87 keV. The splitting has the sign of eQVzz, for the excited level's tabulated quadrupole moment Q of −132 mb (Stone, IAEA, INDC(NDS)-0833, 2021).", "The isomer shift is against CaSnO₃ or SnO₂, from the density at the nucleus by a straight line that is fitted to the measured shifts of 27 sites. How well it ranks similar crystals hasn't been tested.", "Spin–orbit coupling is left out, which can move the gradients at and beside Sn. In our tests it moved some heavy elements' by next to nothing, and Bi's in Bi₂Se₃ by over half."], "values": {"sites": {"Sn": {"isomer_shift_mm_per_s": 1.53, "quadrupole_splitting_mm_per_s": -0.69, "Vzz_1e21_V_per_m2": 8.34, "asymmetry": 0, "Vzz_axis": "along c"}}}, "structure": {"cell": {"a": 8.018, "c": 6.933}, "sites": [["Ti", "18h", 0.128, 0.872, 0.6495], ["Sn", "3a", 0, 0, 0], ["N", "3b", 0, 0, 0.5]], "relaxed_in": "r²SCAN", "starting_structure": "a calculated one from the Alexandria database"}, "ground_state": {"method": "r²SCAN", "program": "dft", "energy_above_hull_meV_per_atom": 66, "magnetic_order": "none"}, "notes_on_the_results": {"notes": ["By Löwdin's projections, Sn's valence shell holds 1.35 s and 3.47 p electrons, of which the p orbital along the axis of Vzz holds 1.13 electrons, and the two across it 1.17 each on average. These counts move charge from anions to cations, so they compare only between sites with like neighbours, and to about 0.03 electron. In our tests an imbalance of under 0.2 electron followed the gradient poorly. In a few test crystals an s electron was worth about +3.6 mm/s of shift, and a p electron −0.4."]}, "run_times": {"this_property": ["r²SCAN single point with electric field gradients (8 atoms, 3,200 k-points): 12 s on 16 vCPUs (AMD EPYC).", "r²SCAN single point with electric field gradients (8 atoms, 1,408 k-points): 13 s on 4 vCPUs (AMD EPYC).", "r²SCAN single point (8 atoms, 800 k-points): 13 s on 4 vCPUs (AMD EPYC).", "Together these used 4.9 vCPU-minutes."]}}